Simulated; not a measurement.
{"fragment": "tmm", "formula": "C4H6", "abbreviations": {"tmm": "trimethylenemethane, C4H6"}, "face": "HfN(100)", "about": "Part of a network of reactions for the thermal atomic layer deposition of HfN on itself. The slab was cut from the crystal at rev-vdW-DF2's lattice (a = 4.529 Å), and is 6.9 Å thick, with its lowest 50% of atoms held and Hf and N outermost. In rev-vdW-DF2 it had the lowest surface energy of 6 endings with the film's own formula, of 6 low-index faces that aren't polar, each in its smallest cell. In rev-vdW-DF2's tests of this slab with Cl, CO and an adatom, a finer k-mesh than the energies' moved an energy of adsorption by up to 0.02 eV (1.1%), a wider cell (where the site was the same) by 0.01 eV (0.6%), and more held layers by 0.07 eV (3.0%), where the percentages are of those energies' mean size. Its low work function can bring the program's warning of density in the vacuum, but 7.5 Å more vacuum moved the energies of NH₃, NH₂ and Br by at most 0.001 eV (0.1% of their binding). Vibrations are taken on a rigid slab, so by the reduced mass the stretch of a bond to one of its N, other than H's, can be a quarter or more too low.", "method": "Plane-wave PAW DFT. rev-vdW-DF2 made the structures and vibrations, from starts that learned potentials proposed, and r²SCAN+rVV10, optB88-vdW and RPBE are single points on those structures. optB88-vdW is close kin to rev-vdW-DF2, so their agreement shows little, and RPBE has no dispersion, so it binds large fragments too weakly. A star marks what is adsorbed. Each fragment is alone in its cell on a clean face, where a film that grows is crowded and rough. Energies are electronic, with no zero-point energy unless they say so. The slab is Hf40N40, with its lowest 40 atoms held, in a cell of 1.03 nm² by 22.5 Å, with a dipole correction. Its k-mesh is 2×2 shifted for structures and 3×3 for energies, which are extrapolated from a Gaussian smearing of 0.2 eV. Each energy had a search for lower electronic states. rev-vdW-DF2's also tested for a magnet, and the other methods have spin only where it found one. Free molecules and solids were relaxed in rev-vdW-DF2 too, in cells and meshes of their own, and each method has one cutoff for them and the slab. Atoms count as bonded within 1.22 times the sum of their covalent radii plus 0.1 Å, and hollows of different stacking aren't told apart. Wavenumbers are with the slab held still, so by the reduced mass the stretch of a bond to one of its atoms is too low, by up to about half where that atom is much the lighter.", "search": "The learned potential PET-MAD relaxed 112 starts, which were made by docking it at random sites. It then tried 64 changes to the lowest. Another learned potential relaxed 144 more starts. DFT relaxed 3 of the proposed structures.", "known_errors": ["Against 9 binding energies of H, O and small molecules on Ru, Rh and Ir, derived from measurements, the mean absolute error was 0.33 eV (29% of the mean size) in rev-vdW-DF2, 0.49 (43%) in r²SCAN+rVV10, 0.33 (29%) in optB88-vdW and 0.29 (25%) in RPBE. In rev-vdW-DF2, all of them were too strong. RPBE's error is mostly that of NH₃ and two alkanes, which it binds too weakly or not at all. In rev-vdW-DF2, 7 differences between them of over 0.2 eV (0.61 on average) were 25% off, and 100% had the right sign. So rev-vdW-DF2 missed our pass mark (0.2 eV and 25%, with differences under 50% off and 85% right in sign). Trends between faces are barely tested. No measured case had a halogen, a precursor or a large ligand, or was on Mo or a compound.", "A random 75 early fragments were searched again, about three times as hard and from another seed. In rev-vdW-DF2 that found a state over 0.1 eV lower (3% of a mean formation energy) in 6 of them, by at most 0.8 eV. The larger ones among them had had about 50 to 65 starts on PET-MAD, where later ones have 112."], "first_starts_that_became_something_else_on_PET-MAD": {"cyclo[C(CH2)CH2CH2]*": 8}, "formation_energy_eV": {"reaction": "4 CH4(g) → tmm* + 5 H2(g)", "rev-vdW-DF2": 2.35, "r²SCAN+rVV10": 2.32, "optB88-vdW": 2.09, "RPBE": 3.61, "range": "1.52 eV, 59% of their mean size (0.26 eV without RPBE)", "signs": "agree"}, "in_rev-vdW-DF2": {"bonded": "C to 1 Hf (×3)", "bonds_to_the_slab_Å": {"C1–Hf(s)": [2.47], "C5–Hf(s)": [2.47], "C8–Hf(s)": [2.41]}, "own_bonds_Å": {"C1–C4": 1.46, "C4–C5": 1.46, "C4–C8": 1.43}, "bader_charge_e": -1.2, "bader_charges_e": {"C1": -0.36, "C4": -0.0, "C5": -0.36, "C8": -0.34}, "work_function_eV": {"clean": 2.87, "with_it": 3.33}, "d_band_centre_of_the_bonded_atoms_when_clean_eV": 1.44, "largest_move_of_a_slab_atom_Å": 0.22, "wavenumbers_cm-1": "108 118 143 281 321 322 427 444 500 570 648 668 728 777 858 939 986 1015 1025 1277 1306 1413 1421 1437 2925 2931 2975 2982 2986 3048", "structure_Å": "C1 0.00 0.00 2.35; H2 -0.42 -0.97 2.66; H3 -0.48 0.82 2.91; C4 1.46 0.06 2.42; C5 2.28 -1.15 2.35; H6 3.22 -1.05 2.91; H7 1.75 -2.06 2.66; C8 2.10 1.33 2.39; H9 3.14 1.36 2.73; H10 1.50 2.18 2.74; Hf(s) -0.80 0.47 0.06; Hf(s) 3.14 -1.50 0.06; Hf(s) 2.21 1.56 -0.01"}, "run_times": ["a search for a fragment's poses with the learned potential PET-MAD (90 atoms): 256 s on 16 vCPUs (AMD EPYC).", "relaxations with a learned potential, and not DFT (90 atoms): 22 s on one shared H100.", "rev-vdW-DF2 relaxation of a slab, 4 runs (80 to 90 atoms): 41 to 243 s each on 16 vCPUs (AMD EPYC, Intel Xeon).", "rev-vdW-DF2 single point on a slab, with a search for lower electronic states, 3 runs (80 to 90 atoms): 29 to 824 s each on 16 vCPUs (AMD EPYC, Intel Xeon).", "r²SCAN+rVV10 single point on a slab, with a search for lower electronic states, 2 runs (80 to 90 atoms): 242 to 399 s each on 16 vCPUs (AMD EPYC, Intel Xeon).", "optB88-vdW single point on a slab, with a search for lower electronic states, 2 runs (80 to 90 atoms): 164 to 244 s each on 16 vCPUs (Intel Xeon).", "RPBE single point on a slab, with a search for lower electronic states, 2 runs (80 to 90 atoms): 51 to 150 s each on 16 vCPUs (AMD EPYC, Intel Xeon).", "rev-vdW-DF2 force constants of an adsorbate by finite differences in the DFT code, 2 runs (90 atoms): 638 to 1,562 s each on 16 vCPUs (AMD EPYC, Intel Xeon)."]}